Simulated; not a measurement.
{"formula": "Mn8Si2B3", "space_group": "Pmmn", "property": "orbital make-up of the electronic states", "method": {"name": "r²SCAN, with Löwdin's projections of the states", "program": "our DFT code", "known_error": "In our tests on 61 crystals, our DFT code and VASP agreed within 0.05 eV on a centre and 1 point on a share nine times in ten, but another choice of orbitals often changes a share by 10 to 60% of itself, and typically moves a centre by 0.1 eV, or by 0.3 for an early metal's d and 0.7 for a metal's p."}, "notes": ["Our DFT code projects the states on free atoms' orbitals, made orthogonal by Löwdin's method, and our own script averages over energy, so counts and shares are approximate.", "A shell's centre is the mean energy of the middle 80% of its filled states, over all its element's atoms, and its marks are the means around their 10% and 90% points. Its count includes its share of the bonds, so a formally empty shell has one too.", "Energies are from the Fermi level, and states are counted down to −12 eV, or −17 for Si 3p and B 2p. A shell may have gaps between its marks, so its centre is a mean and needn't be a level. Weight in a distant band can pull a mark far out, and the centre too.", "Densities of states are of both spins, and are converged to about 5%, except beside narrow peaks and in dips. Those at the Fermi level are averaged over about 0.1 eV, so beside a steep edge they take in its tail.", "The rest of the states lies in shells that aren't named, such as most elements' outer s, or in no orbital, as between the atoms. Most metals' empty p shells aren't projected on, so their neighbours' counts and shares take in part of that weight.", "The remaining notes are on the crystal's structure and ground state.", "r²SCAN can give a metal moments that are too large, or that the real one lacks, and can choose the wrong order.", "r²SCAN's large moments on Mn made several metals' volumes over 5% too large in our tests."], "caution": "The crystal's structure or ground state is in some doubt; see the notes after the results.", "values": {"filled_shells": {"Mn 3d": {"electrons_per_atom": 5.8, "centre_eV": -2.61, "lower_mark_eV": -5.0, "upper_mark_eV": -0.8}, "Si 3p": {"electrons_per_atom": 3.2, "centre_eV": -4.15, "lower_mark_eV": -6.9, "upper_mark_eV": -1.6}, "B 2p": {"electrons_per_atom": 2.8, "centre_eV": -4.58, "lower_mark_eV": -8.4, "upper_mark_eV": -1.6}}, "states_at_the_fermi_level_per_eV_per_atom": 0.37, "mean_states_per_eV_per_atom_in_ranges_from_the_fermi_level": {"−1.5 to 0 eV": 0.73, "−0.3 to 0 eV": 0.45, "0 to 0.3 eV": 0.37, "0 to 1.5 eV": 0.57}, "shares_at_the_fermi_level_percent": {"Mn 3d": 79, "Si 3p": 6, "B 2p": 6, "the rest": 8}, "states_at_the_fermi_level_per_eV_per_atom_of_its_element": {"Mn 3d": 0.48, "Si 3p": 0.16, "B 2p": 0.098}}, "structure": {"origin_choice": 2, "cell": {"a": 3.014, "b": 15.229, "c": 6.136}, "sites": [["Mn", "2a", 0.25, 0.25, 0.0573], ["Mn", "2b", 0.25, 0.75, 0.2974], ["Mn", "4e", 0.25, 0.0302, 0.19], ["Mn", "4e", 0.25, 0.1086, 0.6459], ["Mn", "4e", 0.25, 0.664, 0.6538], ["Si", "4e", 0.25, 0.6252, 0.0384], ["B", "2a", 0.25, 0.25, 0.4732], ["B", "4e", 0.25, 0.5278, 0.5363]], "relaxed_in": "r²SCAN", "starting_structure": "a calculated one from the Open Quantum Materials Database"}, "ground_state": {"method": "r²SCAN", "program": "our DFT code", "energy_above_hull_meV_per_atom": 65, "magnetic_order": "antiferromagnetic", "kind_of_order_is_decided_in_this_method": false}, "notes_on_the_results": {"notes": ["Within 1.5 eV of the Fermi level the density of states, per eV and atom and averaged over about 0.1 eV, is highest (1.23) at −1.30 eV. Within 1.5 eV of the Fermi level it is lowest (0.36) at +0.25 eV.", "The remaining notes are on the crystal's structure and ground state.", "The magnetic order is undecided, since the lowest states are too close to rank with confidence."]}, "run_times": {"this_property": ["Our DFT code, r²SCAN single point with density of states (52 atoms, 108 k-points, 660-point k-mesh for the density of states, spin-polarised): 6.2 min on 16 vCPUs (AMD EPYC)."]}}